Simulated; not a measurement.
{"formula": "NiPtIrO6", "space_group": "P-31c", "property": "orbital make-up of the electronic states", "method": {"name": "r²SCAN+U (U = 2.4 eV on Ni), with Löwdin's projections of the states", "program": "our DFT code", "known_error": "In our tests on eleven compounds of Cr to Ni, VASP's U, which acts on other orbitals than our DFT code's, gave the d states 1 to 9 points more of the valence edge, in one made the lowest empty state another band's, and moved the d states' centre up by up to 0.4 eV and the anion's p down by up to 0.6 in the five where those were compared, while another choice of orbitals often changes a share by 10 to 60% of itself."}, "notes": ["Our DFT code projects the states on free atoms' orbitals, made orthogonal by Löwdin's method, and our own script averages over energy, so counts and shares are approximate.", "A shell's centre is the mean energy of the middle 80% of its filled states, over all its element's atoms, and its marks are the means around their 10% and 90% points. Its count includes its share of the bonds, so a formally empty shell has one too.", "What a shell has below the lowest energy that is counted, as in the 2s bands of N, O and F, is left out, so its count can be short.", "Energies are from the Fermi level, and states are counted down to −12 eV. A shell may have gaps between its marks, so its centre is a mean and needn't be a level. Weight in a distant band can pull a mark far out, and the centre too.", "The U lowers the filled states of the shell that it acts on and raises the empty ones, so these figures depend on its size.", "Densities of states are of both spins, and are converged to about 5%, except beside narrow peaks and in dips. Those at the Fermi level are averaged over about 0.1 eV, so beside a steep edge they take in its tail.", "The rest of the states lies in shells that aren't named, such as most elements' outer s, or in no orbital, as between the atoms. Most metals' empty p shells aren't projected on, so their neighbours' counts and shares take in part of that weight.", "These states are calculated without spin–orbit coupling, which would split Ir 5d and Pt 5d.", "The remaining notes are on the crystal's structure and ground state.", "The magnetic orders were compared without spin–orbit coupling, which is strong on Ir, and can change which is lowest.", "r²SCAN+U can choose the wrong magnetic order, or give one to a crystal that really has none."], "caution": "The crystal's structure or ground state is in some doubt; see the notes after the results.", "structure": {"cell": {"a": 5.092, "c": 8.625}, "sites": [["Ni", "2b", 0, 0, 0], ["Pt", "2c", "1/3", "2/3", 0.25], ["Ir", "2d", "2/3", "1/3", 0.25], ["O", "12i", 0.008, 0.3525, 0.6277]], "relaxed_in": "r²SCAN+U (U = 2.4 eV on Ni)", "starting_structure": "a calculated one from the Alexandria database"}, "values": {"filled_shells": {"Ni 3d": {"electrons_per_atom": 8.2, "centre_eV": -3.49, "lower_mark_eV": -6.0, "upper_mark_eV": -1.9}, "Pt 5d": {"electrons_per_atom": 7.5, "centre_eV": -4.27, "lower_mark_eV": -7.5, "upper_mark_eV": -0.7}, "Ir 5d": {"electrons_per_atom": 6.2, "centre_eV": -4.81, "lower_mark_eV": -7.7, "upper_mark_eV": -0.7}, "O 2p": {"electrons_per_atom": 4.8, "centre_eV": -4.08, "lower_mark_eV": -7.3, "upper_mark_eV": -0.9}}, "states_at_the_fermi_level_per_eV_per_atom": 0.13, "mean_states_per_eV_per_atom_in_ranges_from_the_fermi_level": {"−1.5 to 0 eV": 0.63, "−0.3 to 0 eV": 0.46, "0 to 0.3 eV": 0.14, "0 to 1.5 eV": 0.22}, "shares_at_the_fermi_level_percent": {"O 2p": 61, "Pt 5d": 17, "Ir 5d": 17, "Ni 3d": 2, "the rest": 3}, "states_at_the_fermi_level_per_eV_per_atom_of_its_element": {"Ni 3d": 0.026, "Pt 5d": 0.21, "Ir 5d": 0.2, "O 2p": 0.12}}, "ground_state": {"method": "r²SCAN+U", "program": "our DFT code", "energy_above_hull_meV_per_atom": 91, "magnetic_order": "ferrimagnetic", "kind_of_order_is_decided_in_this_method": false}, "notes_on_the_results": {"notes": ["Within 1.5 eV of the Fermi level the density of states, per eV and atom and averaged over about 0.1 eV, is highest (0.84) at −1.20 eV. It stays above half of that from −1.58 to −0.98 eV, which reaches beyond those 1.5 eV. Within 1.5 eV of the Fermi level it is lowest (0.000) at the upper end of that range.", "The remaining notes are on the crystal's structure and ground state.", "The magnetic order is undecided, since the lowest states are too close to rank with confidence.", "The gap depends on the order: in r²SCAN+U and on the same k-points, another state, with opposed spins and no net moment, has a gap of 0.28 eV.", "The Ni and Ir ions lie on a symmetry axis and, by a rough count from the net moment, may have their d level partly filled, and no run started from a Jahn–Teller distortion that alternates from ion to ion. So r²SCAN+U could have missed a gap that needs such a distortion, or an order of the orbitals or charges.", "The electrons with a U may settle in several states, and this is the lowest that a search found in this cell.", "The crystal comes out as a metal with its U, which suits insulators: a U favours moments, and an order of charges or orbitals that would open a gap can be missed.", "Spin–orbit coupling takes the ground state's density of states at the Fermi level from 0.13 to 0.25 per eV per atom."]}, "run_times": {"this_property": ["Our DFT code, r²SCAN+U single point with density of states (18 atoms, 256 k-points, 1,800-point k-mesh for the density of states, spin-polarised): 67 s on 16 vCPUs (AMD EPYC)."]}}